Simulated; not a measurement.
{"formula": "Rb2Cu2TiS4", "space_group": "P4_2/mcm", "property": "relaxed structure and ground state", "method": {"name": "B3LYP", "program": "dft", "in_general": "The crystal is relaxed with density functional theory in a plane-wave PAW code, using B3LYP, a hybrid functional that was fitted to molecules, with a fifth of exact exchange, with spin. DFT starts from a learned potential's guess (PET-MAD or PET-OMat) where that lies near the starting structure, and from the starting structure too where the guess goes far. A few collinear magnetic orders are tried wherever a moment survives, and the relaxation keeps the starting symmetry unless such an order lowers it. All this is at 0 K, for perfectly ordered crystals, without zero-point energy, spin–orbit coupling, a Hubbard U or long-range dispersion forces. Here r²SCAN relaxes each crystal first and searches its magnetic orders. B3LYP then relaxes it again on a coarser k-mesh, and its energy is corrected to the usual mesh by the change that r²SCAN shows between the two. In HSE06, where we tested it, that leaves an error of about 2 meV per atom in an insulator, and up to 20 in a metal. Where both functionals give a crystal no moments and a gap of over 0.15 eV, and r²SCAN shows that the coarser mesh displaces its structure, that is corrected in the same way."}, "structure": {"cell": {"a": 5.757, "c": 13.58}, "sites": [["Rb", "4i", 0.2613, 0.2613, 0], ["Cu", "4e", 0, 0.5, 0.25], ["Ti", "2b", 0, 0, 0.25], ["S", "8o", 0.2305, 0.2305, 0.3453]], "relaxed_in": "B3LYP", "starting_structure": "a measured one from the Crystallography Open Database", "before_relaxation": {"space_group": "P4_2/mcm", "cell": {"a": 5.605, "c": 13.154}, "sites": [["Rb", "4i", 0.2631, 0.2631, 0], ["Cu", "4e", 0, 0.5, 0.25], ["Ti", "2b", 0, 0, 0.25], ["S", "8o", 0.2368, 0.2368, 0.348]]}}, "values": {"volume_Å3_per_atom": 25.01, "density_g_per_cm3": 3.5, "band_gap_eV": 3.03, "least_direct_gap_eV": 3.37, "magnetic_order": "none"}, "measured": ["Measured at 153 K: a = 5.605 Å and c = 13.154 Å (Huang and Ibers, Inorganic Chemistry, 2001; COD 4319681). The relaxed volume is 8.9% larger. In the measured cell, the relaxed fractional coordinates put every atom within 0.07 Å of its measured place."], "notes_on_the_results": {"notes": ["Relaxed Rb₂Cu₂TiS₄: space group P4_2/mcm, 18 atoms in the primitive cell, 25.01 Å³ per atom, 3.50 g/cm³", "Neighbours: Rb has 8 S (4 at 3.53 and 4 at 3.61 Å) [RbS₈ cube]. Cu has 4 S at 2.42 Å and 2 Ti at 2.88 Å [CuS₄ tetrahedron, angles 100 to 115°]. Ti has 4 S at 2.28 Å and 4 Cu at 2.88 Å [TiS₄ tetrahedron]. S has 1 Ti at 2.28 Å, 2 Cu at 2.42 Å and 4 Rb (2 at 3.53 and 2 at 3.61 Å). The shortest Rb–Rb distance is 3.89 Å and Rb–Cu 3.96 Å.", "Formation energy: −1.270 eV per atom, from bcc Rb (space group Im-3m), fcc Cu (space group Fm-3m), hcp Ti (space group P6_3/mmc) and orthorhombic S₈ (space group Fddd).", "Magnetism: no moments.", "r²SCAN had relaxed the crystal to 23.09 Å³ per atom.", "Band gap (B3LYP): 3.03 eV, indirect, from M to Γ. The least direct gap is 3.37 eV, at X. On this structure r²SCAN's gap is 1.82 eV, and its least direct gap is 2.12 eV."]}, "run_times": {"this_calculation": ["r²SCAN single point, 4 runs (18 atoms): from 7 s (16 k-points) to 18 s (32 k-points, spin-polarised) on 4 vCPUs (AMD EPYC), summing to 54 s.", "r²SCAN relaxation (18 atoms, 32 k-points, 4 steps): 15 s on 4 vCPUs (AMD EPYC).", "B3LYP relaxation (18 atoms, 16 k-points, 6 steps): 2.0 min on 16 vCPUs (Intel Xeon).", "r²SCAN single point with band energies, 2 runs (18 atoms, 32 k-points): 13 s (bands at 42 k-points) and 14 s (bands at 55 k-points) on 16 vCPUs (AMD EPYC).", "B3LYP single point with band energies (18 atoms, 32 k-points, bands at 2 k-points): 38 s on 16 vCPUs (AMD EPYC).", "Together these used 54 vCPU-minutes."]}}